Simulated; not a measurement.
{"formula": "FeCr2O4", "space_group": "Fd-3m", "property": "the elastic constants, and the bulk, shear and Young's moduli", "method": {"name": "small strains, starting from the crystal as relaxed in r²SCAN", "program": "our DFT code", "run_in": "r²SCAN", "as_run": ["Our DFT code strained the relaxed crystal, in r²SCAN."], "in_general": "The cell is strained slightly along each independent direction, its atoms are relaxed, and the elastic constants are read from the stresses, in the ground state's own method and magnetic order. The moduli are Hill's means for a dense polycrystal at 0 K. They say how a perfect crystal gives at first, and nothing of when it yields or breaks. Our DFT code, VASP or ABINIT gives the forces and stresses, and our own scripts fit the constants to them. Outside our DFT code they also relax the atoms, and they correct VASP's stress for its cutoff."}, "notes": ["Our DFT code strained the relaxed crystal, in r²SCAN."], "values": {"bulk_modulus_in_GPa": 195, "shear_modulus_in_GPa": 65, "Young's_modulus_in_GPa": 175}, "structure": {"origin_choice": 2, "cell": {"a": 8.352}, "sites": [["Fe", "8a", 0.125, 0.125, 0.125], ["Cr", "16d", 0.5, 0.5, 0.5], ["O", "32e", 0.2617, 0.2617, 0.2617]], "relaxed_in": "r²SCAN", "starting_structure": "a measured one from the Crystallography Open Database"}, "notes_on_the_results": {"notes": ["Elastic constants in GPa (atoms relaxed under strains of about 1%, averaged over magnetic domains): C₁₁ = 257, C₁₂ = 164, C₄₄ = 81.0.", "A polycrystal, by Hill's mean: bulk modulus 195 GPa, shear modulus 64.8 GPa, Young's modulus 175 GPa, Poisson's ratio 0.35."]}, "run_times": {"this_calculation": ["Our DFT code, r²SCAN relaxation in a fixed cell for the elastic constants, 7 runs (28 atoms, 200 k-points, spin-polarised): from 2.4 min (2 steps) to 4.5 min (5 steps) on 16 vCPUs, summing to 24 min."]}}